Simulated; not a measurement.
{"property": "adsorption energy", "adsorbate": "TiCp2Me2", "adsorbate_name": "bis(cyclopentadienyl)dimethyltitanium", "adsorbate_formula": "C12H16Ti", "surface": "bare Cu(111)", "series": ["Adsorption of compounds of Ti on bare Cu(111), changing the ligands", "Adsorption of the compounds MCp2Me2 on bare Cu(111), changing the central atom M", "Adsorption of TiCp2Me2 on the metals, nitrides and oxides that meet in selective deposition, changing the surface"], "definition": "The energy of the slab with one adsorbate, less those of the relaxed clean slab and the free adsorbate, so that a negative one means binding. It has no zero-point, thermal or spin–orbit term.", "method": "Plane-wave PAW DFT, with a dipole correction and Gaussian smearing of 0.2 eV, extrapolated to none. r²SCAN+rVV10 relaxed the slabs at a cutoff of 570 eV with a shifted 2×2 mesh, and their energies are single points with a shifted 4×4 mesh. rev-vdW-DF2 and vdW-DF2 each relaxed the lowest structure and its references again, with no search of its own (so a looser form may be lower in it) and with the slab scaled to its own lattice, at 510 eV (570 for vdW-DF2). The free adsorbate is in a box, at Γ with 0.01 eV of smearing, relaxed from a conformer that the learned potential OrbMol chose. The DFT code's cutoffs are the middle of a smooth edge, and its single points have its search for lower electronic states. The slab's runs have no spin, and that with the adsorbate was tested for a magnetic state.", "slab": "The slab was cut from the bulk crystal, with 4 atomic layers. The lowest 2 are held at the bulk's places. Its cell has 64 Cu, and one adsorbate on one side, which is 1.14 per nm².", "search": "The learned potential PET-MAD with D3 and another learned potential proposed poses from 240 starts and 48 further moves. DFT took a few steps in 14 trials, and went on to relax 4. The search was for the whole molecule, and didn't look for its reactions, whose products may lie much lower. A further search with PET-MAD, from 80 more starts, let the molecule's ligands slip on its metal, and DFT's trials include its best whole poses. Starts were put in contact, so a barrier may lie between the gas and a structure here.", "known_errors": "Against 16 measured energies of NH₃ and small organic molecules on Cu, Ag, Au and Pt, r²SCAN+rVV10 failed our check. It missed them by 0.22 eV on average (31% of their mean), always binding too strongly, and changes between like cases by 0.22 eV (42%). The other methods' errors in the energies were 11% in rev-vdW-DF2, 34% in vdW-DF2 and 55% in RPBE (4 cases). None of those adsorbates had Ti. Against the RPA on its own structures, on Cu, Ru, Mo and TiN, r²SCAN+rVV10 bound molecules more strongly by 0.42 eV on average (44%, in 38 cases), and atoms and radicals by 0.45 eV (12%, in 17). rev-vdW-DF2 did so by 21% and 13%. In 70 random cases, two searches that were at least as thorough as this one differed by over 0.05 eV in five (by up to 1.2 eV, or about 50%), and in a sixth only one of them found a minimum with the molecule whole. So a lower structure is missed in a few per cent or more. In 25 cases, 1.3 to 2 times the area moved the energy by 0.02 eV on average (1%), and 0.19 at most. On ten metallic faces two more held layers moved CO's and O's energies by 0.06 eV on average (2%), and by 0.13 at most.", "adsorption_energy_eV": {"r²SCAN+rVV10": -0.98, "rev-vdW-DF2": -0.75, "vdW-DF2": -0.57}, "agreement": "The 3 functionals agree on the sign. They span 0.41 eV, or 42% of r²SCAN+rVV10's value.", "log10_of_the_desorption_rate_per_s": {"about": "Only an estimate, which takes the binding energy for the barrier. Its prefactor of 1e16 per second is assumed, and could be off by two or three powers of ten. Each 0.1 eV of error in the energy is about another, and r²SCAN+rVV10 mostly binds too strongly, so the true rate is probably higher, and may lie outside the range. A reaction may come first.", "150 °C": {"r²SCAN+rVV10": 4, "range_over_the_functionals": [4, 9]}, "300 °C": {"r²SCAN+rVV10": 7, "range_over_the_functionals": [7, 11]}}, "in_r²SCAN+rVV10": {"geometry": {"about": "A bond here is a distance within 0.4 Å of the sum of two covalent radii, or 0.3 Å with H, and a partial one within about 0.7 Å.", "binding": "Its H is near enough to the surface's Cu for a long or partial bond.", "bonds_to_the_surface": {"adsorbate H (which had bonds to 1 C) to surface Cu": {"ang": [2.12], "bond_index_ICOBI": [0.02]}}, "height_of_its_lowest_C_over_the_outermost_Cu_ang": 2.7, "its_most_changed_bonds_free_and_adsorbed_ang": {"Ti–C": [[2.385, 2.363], [2.386, 2.366], [2.426, 2.438], [2.382, 2.371]], "C–H": [[1.092, 1.107], [1.092, 1.106], [1.092, 1.098], [1.078, 1.083]]}, "largest_move_in_the_slab_but_for_H_ang": {"Cu": 0.04}, "shortest_distance_to_its_periodic_images_ang": 4.14}, "parts_of_the_energy_eV": {"straining_the_slab": 0.02, "straining_the_adsorbate": 0.07, "between_its_periodic_images_without_the_slab": -0.03, "joining_the_two_in_those_shapes": -1.04}, "rVV10's_term_within_the_whole_eV": -0.65, "bader_charges_e": {"net_on_the_adsorbate's_atoms": 0.02, "at_its_closest_bonds_before_and_after": {"adsorbate H (which had bonds to 1 C)": [-0.03, -0.03], "surface Cu": [-0.03, 0.06]}}, "dipole_of_the_free_adsorbate_debye": 1.68, "work_function_clean_and_covered_eV": [4.93, 3.4], "d_band_centre_of_the_clean_site_from_the_fermi_level_eV": {"Cu": -2.61}, "other_relaxed_structures": [{"binding": "Its H is near enough to the surface's Cu for a long or partial bond.", "closest_bonds": ["adsorbate H (which had bonds to 1 C) to surface Cu, 2.15 Å"], "energy_from_the_same_zero_eV": -0.94}], "structure": {"about": "In Å, from the slab's nearest atom, with z along the outward normal.", "cell_ang": [[10.07, 0.0, 0.0], [-5.035, 8.721, 0.0], [0.0, 0.0, 27.0]], "adsorbate": ["Ti -0.49 -1.15 4.23", "C 1.82 -1.01 4.88", "C 1.71 -2.16 4.07", "C 0.86 -3.08 4.72", "C 0.44 -2.50 5.94", "C 1.04 -1.22 6.04", "H 2.39 -0.12 4.64", "H 2.15 -2.30 3.09", "H 0.57 -4.05 4.35", "H -0.21 -2.95 6.67", "H 0.93 -0.52 6.85", "C -2.70 -0.22 3.78", "C -2.85 -1.25 4.73", "C -2.15 -0.87 5.90", "C -1.56 0.40 5.66", "C -1.91 0.80 4.35", "H -3.09 -0.23 2.77", "H -3.38 -2.17 4.59", "H -2.08 -1.44 6.81", "H -0.96 0.97 6.36", "H -1.61 1.71 3.86", "C -1.11 -2.57 2.72", "H -1.76 -1.97 2.06", "H -1.67 -3.47 3.02", "H -0.20 -2.89 2.20", "C 0.28 0.13 2.66", "H -0.60 0.26 2.01", "H 1.07 -0.45 2.16", "H 0.68 1.11 2.91"], "nearest_atoms_of_the_slab": ["Cu 0.00 0.00 0.00", "Cu -1.28 -2.21 -0.01", "Cu 2.53 -0.02 -0.05", "Cu 0.00 -4.39 -0.04", "Cu 1.27 -2.21 -0.07", "Cu -2.54 -0.01 -0.06", "Cu -1.27 2.18 -0.04", "Cu -3.80 -2.20 -0.04", "Cu 1.26 2.18 -0.04", "Cu -2.53 -4.39 -0.04", "Cu -5.04 -0.02 -0.03", "Cu 3.77 -2.20 -0.03", "Cu -3.78 2.16 -0.03", "Cu 2.51 -4.38 -0.03"]}}, "as_the_other_functionals_relaxed_it": {"rev-vdW-DF2": {"lattice_longer_by_percent": 1.3, "distance_from_its_H_to_Cu_ang": 2.16}, "vdW-DF2": {"lattice_longer_by_percent": 5.4, "binding": "No atom of it is within bonding distance of the surface, and it has no ordinary hydrogen bond.", "distance_from_its_H_to_Cu_ang": 2.55}}, "orbital_levels_from_the_vacuum_eV": {"about": "An empty level within 1.2 eV of the vacuum is left out.", "r²SCAN+rVV10": {"free_adsorbate": {"highest_filled": -5.83, "lowest_empty": -2.37}}}, "runs_below": "They are those on the slab with its adsorbate, and any that ran out of memory. The references' had like inputs, and are left out with their warnings. The first steps were stopped after six on purpose, which the DFT code can call a failure.", "run_times": ["relaxations with a learned potential, and not DFT (93 atoms): 31 s on one shared H100.", "search for poses with the learned potential PET-MAD-S 1.6.0 and D3, 2 runs (93 atoms): 1,426 to 1,817 s each on 16 vCPUs (AMD EPYC).", "r²SCAN+rVV10 first steps from several poses in the DFT code, 4 runs (93 atoms): 376 to 2,662 s each on 8 vCPUs (AMD EPYC, Intel Xeon).", "r²SCAN+rVV10 relaxation, 5 runs (93 atoms): 304 to 830 s each on 8 vCPUs (AMD EPYC, Intel Xeon).", "r²SCAN+rVV10 single point (93 atoms): 555 s on 32 vCPUs (AMD EPYC).", "r²SCAN+rVV10 single point (93 atoms): 397 s on 16 vCPUs (AMD EPYC).", "rev-vdW-DF2 relaxation (93 atoms): 376 s on 8 vCPUs (AMD EPYC).", "rev-vdW-DF2 single point (93 atoms): 116 s on 16 vCPUs (AMD EPYC).", "vdW-DF2 relaxation (93 atoms): 435 s on 8 vCPUs (AMD EPYC).", "vdW-DF2 single point (93 atoms): 139 s on 16 vCPUs (AMD EPYC)."]}